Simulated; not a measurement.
{"formula": "SrAgSeF", "space_group": "P4/nmm", "property": "quasiparticle band gap", "method": {"name": "G₀W₀ from r²SCAN with the DFT code's correction for the incomplete basis, without phonons or spin–orbit coupling, but for the values that name the coupling", "program": "The DFT code, with the basis correction from", "known_error": "In our tests on 29 compounds of Ag, G₀W₀ from r²SCAN with the basis correction and the self-energy's diagonal alone missed 16 measured band gaps by 0.2 eV on average (by 7% in the median) and by 0.4 at worst, and was too wide in 4 and too narrow in 12. It lay from 0.27 eV below to 0.70 eV above the 13 measured optical gaps, which excitons can lower, and differed from them by 9% in the median. Spin–orbit coupling was included in those tests."}, "notes": ["For the gap with spin–orbit coupling, each band edge is moved as the coupling moves it in r²SCAN.", "Excitons absorb light below this gap: by some tens of meV in a covalent semiconductor, by up to several tenths of an eV in an oxide, and by 1 to 4 eV where molecular ions or separate groups, such as NO₂⁻ or VO₄³⁻, hold them."], "caution": "Some of these results are doubtful; see the notes after them.", "values": {"band_gap_eV": 2.56, "gap_type": "direct, or nearly so", "valence_top_at": "Γ", "conduction_bottom_at": "Γ", "least_direct_gap_eV": 2.56, "numerical_error_eV": 0.25, "quasiparticle_weight_at_valence_top": 0.78, "quasiparticle_weight_at_conduction_bottom": 0.81, "gap_between_the_same_states_in_r²SCAN_eV": 1.55, "gap_between_the_same_states_with_bare_exchange_eV": 8.0, "band_gap_with_spin_orbit_eV": 2.48, "least_direct_gap_with_spin_orbit_eV": 2.48}, "structure": {"origin_choice": 2, "cell": {"a": 4.159, "c": 9.329}, "sites": [["Ag", "2a", 0.75, 0.25, 0], ["Sr", "2c", 0.25, 0.25, 0.3523], ["Se", "2c", 0.25, 0.25, 0.8025], ["F", "2b", 0.75, 0.25, 0.5]], "relaxed_in": "r²SCAN", "starting_structure": "a calculated one, made by putting other elements into a structure from the Materials Project or the Crystallography Open Database and relaxing it with the learned potential PET-OMat"}, "ground_state": {"method": "r²SCAN", "program": "dft", "energy_above_hull_meV_per_atom": 0, "band_gap_eV": 1.55, "magnetic_order": "none"}, "notes_on_the_results": {"notes": ["Other k-points, in another valley or along a flat band, lie so near an edge in energy that whether the gap is direct is too close to tell. Taken at face value, the valence band is 0.01 eV lower at Z than at Γ.", "On 36 k-points, with the screening and the empty bands cut off at 100 eV, G₀W₀'s gap is an unconverged 2.24 eV between the final edge states. Extrapolating the mesh, from 16 and 36 points, changes that by +0.03 eV. The DFT code's own correction for the incomplete basis, taken from two further runs on that finer mesh, one without it and one with it and with the program's own choice of bands and screening cutoff, changes it by +0.29 eV. The numerical error is about ±0.25 eV, mostly from the basis. The basis's share of that error isn't measured for this crystal, but is taken as 40% of the correction, and at least 0.25 eV.", "The compact d levels of Ag converge very slowly with the basis in GW, so where they form a band edge, the gap rests on the DFT code's correction for that basis, and may be off by a few tenths of an eV.", "As is usual, this G₀W₀ takes only the self-energy's diagonal, and linearises the quasiparticle equation. The weights Z are from the runs without the basis correction.", "The DFT code gives the quasiparticle levels and their correction for the basis, and our own scripts extrapolate them in k-points and interpolate them onto a denser mesh of k-points."]}, "run_times": {"this_property": ["G₀W₀@r²SCAN quasiparticle energies with their ground state, 2 runs (8 atoms, 418 bands, 100 eV screening cutoff): 22 s (16 k-points) and 31 s (36 k-points) on 4 vCPUs (Intel Xeon).", "r²SCAN single point with band energies (8 atoms, 64 k-points, bands at 10 k-points): 5 s on 4 vCPUs (Intel Xeon).", "G₀W₀@r²SCAN quasiparticle energies without the basis correction, with their ground state (8 atoms, 36 k-points, 418 bands, 100 eV screening cutoff): 75 s on 4 vCPUs (Intel Xeon).", "G₀W₀@r²SCAN quasiparticle energies with the basis correction, with their ground state (8 atoms, 36 k-points, 272 bands, 100 eV screening cutoff): 1.8 min on 4 vCPUs (Intel Xeon).", "r²SCAN+SOC single point with band energies (8 atoms, 64 k-points, with a search for the band edges over many further k-points): 7 s on 16 vCPUs (AMD EPYC).", "Together these used 18 vCPU-minutes."]}}